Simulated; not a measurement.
{"conductor": "Co (hcp)", "space_group": "P6_3/mmc (194)", "shape": "a free-standing wire along [10-10]", "atoms_in_the_bare_cut's_repeat": "Co6", "nominal_diameter_nm_at_PBEsol's_lattice": 0.43, "series": ["The wires of Co (hcp) along [10-10]"], "about": "The ballistic conductance counts the channels that are open along the current, with the atoms at rest. It's the most that this perfect periodic structure could pass, with ideal contacts, and isn't a resistivity: a real line conducts far less once it's longer than a mean free path, and roughness can scatter its surface's states most.", "method": "Plane-wave PAW DFT in VASP, in PBEsol, r²SCAN and RPBE, at 450 eV, with the datasets Co, about 11 Å of vacuum and no dipole correction. The structure is PBEsol's, and in r²SCAN and RPBE it's scaled evenly to that method's own bulk volume, without being relaxed again. The self-consistent run, which gives the work function, has a Gaussian smearing of 0.06 eV, and k-points that span 60 Å or more. In its fixed potential we took the bands and their slopes at 60 k-points in PBEsol, on a mesh that is 4 times as fine near the Fermi level. Our own script then continued each level linearly across its cell of that mesh, found the chemical potential at 300 K, and averaged the number of open channels over the electrons' energies. The bulk's values are calculated likewise, along the same direction. The nominal diameter and cross-section are those of a cylinder that holds the conductor's atoms at the bulk's mean volume for an atom. The excess energy is at 0 K, over as much of the bulk crystal as its atoms make. 1 fΩ m² is 10⁻¹⁵ Ω m², and one quantum is 77.5 µS.", "structure_found_by": "Of the round cuts of about this diameter through the crystal, we took the one that breaks the fewest bonds for its girth, by a count of bonds and not by DFT. It keeps PBEsol's bulk lattice along its axis, in the shortest repeat. PBEsol relaxed all its atoms, both as cut and from a shaken start with no symmetry. The shaken one ended no lower, to within 4 meV, so PBEsol then relaxed the other. Longer repeats and other packings weren't searched, so it needn't be the lowest form, and a real wire might reconstruct or break up. PBEsol's relaxation has 0.1 eV of smearing, and k-points that span 40 Å or more. With those it also tried a start with parallel moments and one with mixed signs. As in the bulk, it was relaxed with moments, and the lowest state was kept. The other methods start from its moments. Each method's final run also started from larger moments, whose state is taken, with no further relaxation, if it's over 3 meV lower. PBEsol was also searched again with its final run's settings, from parallel and mixed moments, and the lowest settled state is taken if it's over 3 meV lower, in that method alone and with no further relaxation. Another magnetic order may be lower still.", "tests": "Our sums gave free electrons' exact conductance within 1% in one, two and three dimensions, but they can miscount at a node or a small gap, usually upwards, unless the mesh there is very fine. Several metals' bulk conductances are within about 1% of those that a second code, our DFT code, gave by another method, and CoSi's and CuAl2's within 3%. A finer mesh moved most tested bulks' by at most about 1%. In six wires, of Cu, Ru, Mo, NiAl, CoSi and NbAs, a cutoff of 600 eV, 5 Å more vacuum or denser k-points in the self-consistent run moved r²SCAN's conductance by at most 1.3%, its excess energy by 0.2% and its work function by 0.09 eV (2%). Two other settings matter more. ", "lab_check": "The conductance hasn't been checked against measurements. The work functions missed our check, on 24 clean faces of ten elements, in films of 1.5 nm or more, against Derry, Kern and Worth's recommended values (as arXiv:1902.07811 quotes them). On average r²SCAN's were 0.28 eV (5.9%) off, PBEsol's 0.20 eV (4.2%) and RPBE's 0.41 eV (8.7%), mostly too low, where our mark was 5%. Their changes between faces were 38 to 43% off, against a mark of 35%, though about 89% had the right sign.", "doubts": ["Some of these results are doubtful; see the notes after them."], "results": {"PBEsol": {"ballistic_conductance_along": {"[10-10]": {"in_quanta_of_2e2_over_h": 2.85, "per_area_of_the_cross_section_per_fOhm_m2": 1.51, "the_bulk's_per_fOhm_m2": 1.09, "over_the_bulk's": 1.39, "quanta_with_the_chemical_potential_shifted_by_eV": {"-0.2": 1.65, "-0.1": 2.09, "+0.1": 3.89, "+0.2": 3.58}, "percent_in_the_up_spin": 53, "conductivity_over_the_bulk's_if_all_states_had_one_lifetime": 1.72}}, "density_of_states_at_the_chemical_potential_per_eV_and_atom_of_the_conductor": 1.15, "the_bulk's_density_of_states": 0.832, "work_function_eV": 4.16, "excess_energy_eV_per_atom": 1.868, "excess_energy_per_nominal_surface_J_m2": 3.12, "moments_in_the_atoms'_spheres_muB": {"least": 1.78, "most": 1.97, "sum": 11.44}}, "r²SCAN": {"lengths_scaled_by": 1.0093, "ballistic_conductance_along": {"[10-10]": {"in_quanta_of_2e2_over_h": 2.02, "per_area_of_the_cross_section_per_fOhm_m2": 1.05, "the_bulk's_per_fOhm_m2": 1.03, "over_the_bulk's": 1.02, "quanta_with_the_chemical_potential_shifted_by_eV": {"-0.2": 2.07, "-0.1": 2.0, "+0.1": 2.33, "+0.2": 2.57}, "percent_in_the_up_spin": 74, "conductivity_over_the_bulk's_if_all_states_had_one_lifetime": 1.58}}, "density_of_states_at_the_chemical_potential_per_eV_and_atom_of_the_conductor": 0.273, "the_bulk's_density_of_states": 0.786, "work_function_eV": 3.97, "excess_energy_eV_per_atom": 1.695, "excess_energy_per_nominal_surface_J_m2": 2.78, "moments_in_the_atoms'_spheres_muB": {"least": 1.95, "most": 2.1, "sum": 12.3}}, "RPBE": {"lengths_scaled_by": 1.0247, "ballistic_conductance_along": {"[10-10]": {"in_quanta_of_2e2_over_h": 2.57, "per_area_of_the_cross_section_per_fOhm_m2": 1.3, "the_bulk's_per_fOhm_m2": 1.04, "over_the_bulk's": 1.26, "quanta_with_the_chemical_potential_shifted_by_eV": {"-0.2": 1.99, "-0.1": 2.02, "+0.1": 3.77, "+0.2": 3.58}, "percent_in_the_up_spin": 58, "conductivity_over_the_bulk's_if_all_states_had_one_lifetime": 1.63}}, "density_of_states_at_the_chemical_potential_per_eV_and_atom_of_the_conductor": 1.21, "the_bulk's_density_of_states": 0.903, "work_function_eV": 3.9, "excess_energy_eV_per_atom": 1.457, "excess_energy_per_nominal_surface_J_m2": 2.32, "moments_in_the_atoms'_spheres_muB": {"least": 1.84, "most": 2.0, "sum": 11.68}}}, "agreement_on_the_conductance_per_area": {"[10-10]": {"range_across_methods_as_percent_of_their_mean": 36, "it_is": "within 3% of the bulk's in at least one method"}}, "inside_the_wire": {"about": "In PBEsol. The shares of the conductance along [10-10] weigh each state by its projections on the atoms' spheres, which favour d orbitals.", "a_bond_joins_atoms_of_the_ideal_cut_within_A": 2.92, "percent_of_the_bulk's_bonds_lost": 53, "mean_change_in_a_bond's_length_percent": -4.6, "widest_distance_across_between_nuclei_A": 2.9, "percent_of_atoms_that_lost_a_bond": 100, "percent_of_the_conductance_on_those": 100}, "structure_in_PBEsol": {"repeat_A": [[4.2504, 0.0, 0.0]], "currents'_directions": {"[10-10]": [1.0, 0.0, 0.0]}, "atoms_A": [["Co", 2.869, 3.55, 7.102], ["Co", 1.382, 3.55, 5.195], ["Co", 0.712, 2.432, 7.037], ["Co", 3.539, 2.432, 5.26], ["Co", 0.712, 4.668, 7.037], ["Co", 3.539, 4.668, 5.26]], "their_moments_muB": [1.78, 1.78, 1.96, 1.96, 1.96, 1.96]}, "notes_on_the_results": {"doubts": ["A start with moments didn't settle or gave no result, so a lower magnetic state may be missed.", "In PBEsol a start from larger moments didn't settle or gave no result."]}, "run_times": ["PBEsol relaxation of a bulk crystal, in VASP, 2 runs (2 atoms): 19 to 57 s each on 16 vCPUs (AMD EPYC).", "PBEsol bands of a bulk crystal, in VASP (2 atoms): 169 s on 16 vCPUs (AMD EPYC).", "r²SCAN relaxation of a bulk crystal, in VASP, 2 runs (2 atoms): 47 to 175 s each on 16 vCPUs (AMD EPYC).", "r²SCAN bands of a bulk crystal, in VASP (2 atoms): 511 s on 16 vCPUs (AMD EPYC).", "RPBE relaxation of a bulk crystal, in VASP, 2 runs (2 atoms): 31 to 58 s each on 16 vCPUs (AMD EPYC).", "RPBE bands of a bulk crystal, in VASP (2 atoms): 154 s on 16 vCPUs (AMD EPYC).", "PBEsol relaxation of a wire, in VASP, 3 runs (6 atoms): 86 to 205 s each on 16 vCPUs (AMD EPYC, Intel Xeon).", "PBEsol single point of a wire, in VASP, 6 runs (6 atoms): 43 to 455 s each on 16 vCPUs (AMD EPYC, Intel Xeon).", "PBEsol bands of a wire, in VASP (6 atoms): 422 s on 16 vCPUs (AMD EPYC).", "PBEsol single point of a bulk crystal, in VASP (2 atoms): 155 s on 16 vCPUs (Intel Xeon).", "r²SCAN bands of a wire, in VASP (6 atoms): 1,134 s on 16 vCPUs (Intel Xeon).", "r²SCAN single point of a wire, in VASP (6 atoms): 422 s on 16 vCPUs (Intel Xeon).", "r²SCAN single point of a bulk crystal, in VASP (2 atoms): 481 s on 16 vCPUs (AMD EPYC).", "RPBE bands of a wire, in VASP (6 atoms): 312 s on 16 vCPUs (Intel Xeon).", "RPBE single point of a wire, in VASP (6 atoms): 94 s on 16 vCPUs (AMD EPYC).", "RPBE single point of a bulk crystal, in VASP (2 atoms): 329 s on 16 vCPUs (AMD EPYC)."]}